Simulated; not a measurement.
{"formula": "BaPdZrSe3", "space_group": "P2_1/m", "property": "optical response and colour of a metal", "method": {"name": "r²SCAN+rVV10", "program": "dft", "known_error": "In our tests on 21 metals, its reflectance near 633 nm missed the measured one by 4 percentage points in the median, but by 19 to 28 in copper, TiN and AuAl₂, and in an earlier test by 38 in VN."}, "notes": ["The spectrum is that of independent particles, without local fields or spin–orbit coupling. The free electrons' damping isn't calculated, but taken as 0.1 eV. The transitions between bands are smeared by 0.1 eV, and their lifetimes, which would smooth peaks and dips, are left out.", "A reflectance is a flat surface's at normal incidence, and the colour is that of its mirror reflection in daylight. They and ε are means over polarisations. The film is free-standing and has that mean ε, and the sunlight is AM1.5G. The sphere is far smaller than the wavelength, and a value for a range is a mean over photon energy."], "caution": "The crystal's structure or ground state is in some doubt; see the notes after the results.", "structure": {"cell": {"a": 7.977, "b": 3.989, "c": 9.768, "beta": 109.72}, "sites": [["Ba", "2e", 0.2513, 0.25, 0.2874], ["Pd", "2e", 0.0807, 0.25, 0.6142], ["Zr", "2e", 0.7071, 0.25, 0.1746], ["Se", "2e", 0.0844, 0.25, 0.8707], ["Se", "2e", 0.551, 0.25, 0.8708], ["Se", "2e", 0.728, 0.25, 0.4467]], "relaxed_in": "r²SCAN+rVV10", "starting_structure": "a calculated one from the Alexandria database"}, "values": {"unscreened_plasma_energy_of_free_electrons_eV": null, "polarisation_of_plasmon_and_onset": "none, as they are those of the mean ε", "lowest_plasmon_eV": null, "interband_onset_eV": 0.87, "reflectance_percent": {"450 nm": 32, "550 nm": 34, "633 nm": 34, "650 nm": 34}, "permittivity_at_633_nm": {"ε1": 13, "ε2": 5.2}, "interband_ε2": {"0.5 eV": 0.43, "0.75 eV": 0.56, "1 eV": 1.5, "1.25 eV": 1.7, "1.5 eV": 3.3, "2 eV": 5.6, "3 eV": 7.4, "5 eV": 8.6}, "colour_CIELAB": {"L*": 65, "a*": -1, "b*": 3, "C*": 3}, "sunlight_absorbed_by_an_opaque_piece_percent": 68, "daylight_through_a_10_nm_film_percent": 45, "width_of_hyperbolic_range_eV": 0.0, "absorption_of_a_small_sphere_in_water_um2_per_um3": {"400 to 700 nm": 7.8, "700 to 1350 nm": 1.5}, "mean_interband_ε2_from_800_to_2500_nm": 1.4}, "ground_state": {"method": "r²SCAN+rVV10", "program": "dft", "energy_above_hull_meV_per_atom": 22, "magnetic_order": "none"}, "notes_on_the_results": {"notes": ["In this method it is a semimetal, whose few free carriers depend on how the Fermi level is smeared. Their plasma energy comes out about 0.5 eV (0.7 along b, 0.4 perpendicular to the bc plane and 0.3 along c), which is too rough to count as a value, and the plasmon gets none either.", "Up to 8 eV, the mean ε₂ of the transitions between bands has local peaks of 9.0 at 3.5 eV and 9.2 at 5.5 eV. It first reaches 1 at 0.87 eV.", "At 633 nm, depending on the polarisation, the reflectance runs from 32 to 35%, a contrast of 4 points by the unrounded values.", "Between 0.5 and 5 eV, a small sphere of it in water absorbs with its most prominent peak at 3.87 eV, where its cross-section for each volume is 28 μm² per μm³ and ε is 1.8 + 7.1i for the polarisation that absorbs most. By 5 eV that cross-section has risen further, to 34. The sphere's plasmon needs ε₁ near −3.5 and a small ε₂.", "From 6.06 eV to 6.59 eV, ε₁ is negative for one polarisation and positive for another, and that is the widest of several such stretches. But to count as hyperbolic it has to be larger in size than ε₂ in both, and no such range is 0.05 eV wide. Within that stretch it comes nearest at 6.28 eV, where ε is −0.60 + 6.7i at 36° from c and 0.97 + 6.8i along b.", "The remaining notes are on the crystal's structure and ground state.", "The ground state's bands, in r²SCAN+rVV10, touch or overlap only slightly, and that functional can close a real gap."]}, "run_times": {"this_property": ["r²SCAN+rVV10 single point with independent-particle optics (12 atoms, 216 k-points, 108-point k-mesh for the optics, 200 bands, k·p interpolation between the k-points): 52 s on 16 vCPUs (AMD EPYC)."]}}